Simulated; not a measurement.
{"series": "Binding of SO₄²⁻, to give Ce(III) with n × sulfate, at a net charge of +3 − 2n", "what_changes": "the number of ligands, n", "about": "These values are gathered from the members' own records, and the series may have further members that aren't given here. A pair of members is compared in the methods that have both. The methods disagree on it if two put it in opposite orders, each by more than any stated margin, and it's otherwise too close to tell if one is within that margin. Signs are counted likewise. A percentage is null where the mean size is within the margin. Agreement between methods doesn't show that they're right.", "quantities": [{"quantity": "log₁₀ K of binding, with 12 outer waters", "methods_and_checks": ["Single points in def2-TZVPD and SMD water, with any CCSD(T) in a local approximation (DLPNO) and near its basis limit, on B3LYP-D4's structures and vibrations of the lowest forms that a learned potential proposed, at 25 °C. Any CCSD(T) has ωB97M-V's outer waters. All methods share their arrangements, which scatter by about 6 kJ/mol a solute, so small differences between members may be chance. Against 553 binding constants that were measured, or follow from measured constants, ωB97M-V's values with 12 outer waters were 2.5 powers of ten off on average (50% of their mean size), with a mean error of +1.8. The other methods' average misses were: PBE0-D3(BJ) 3.3, r²SCAN-D4 2.9, CCSD(T) 2.5 (on 131). Between like-charged cases that differ only in the ion or the ligand, the 2741 changes were off by 67% of their measured mean size, and 92% of the 1754 of a power of ten or more had the right sign. Within one oxidation state, the 2708 changes were off by 67% of their measured mean size, and 92% of the 1736 of a power of ten or more had the right sign. The check of ωB97M-V, whose marks were 2 powers of ten, 50% and 85%, was missed."], "members": [{"member": "n = 1", "note": "[Ce(H₂O)₈]³⁺ + SO₄²⁻ ⇌ [Ce(SO₄)(H₂O)₇]⁺ + H₂O.", "ωB97M-V": 5.1, "PBE0-D3(BJ)": 6.3, "r²SCAN-D4": 6.0}, {"member": "n = 2", "note": "[Ce(SO₄)(H₂O)₇]⁺ + SO₄²⁻ ⇌ [Ce(SO₄)₂(H₂O)₆]⁻ + H₂O.", "ωB97M-V": 4.3, "PBE0-D3(BJ)": 4.3, "r²SCAN-D4": 4.9}], "agreement": {"margin": 0.5, "all methods": {"on_each_member's_sign": {"agree": 2, "disagree": 0}, "on_each_pair's_order": {"agree": 1, "disagree": 0}}, "PBE0-D3(BJ) against ωB97M-V": {"on_each_member's_sign": {"agree": 2, "disagree": 0}, "on_each_pair's_order": {"agree": 1, "disagree": 0}, "mean_difference": 0.6, "mean_absolute_difference_as_percent_of_the_mean_size": 12.8, "mean_absolute_difference_in_changes_between_members_as_percent_of_their_mean_size": 150.0}, "r²SCAN-D4 against ωB97M-V": {"on_each_member's_sign": {"agree": 2, "disagree": 0}, "on_each_pair's_order": {"agree": 1, "disagree": 0}, "mean_difference": 0.75, "mean_absolute_difference_as_percent_of_the_mean_size": 16.0, "mean_absolute_difference_in_changes_between_members_as_percent_of_their_mean_size": 37.5}}}, {"quantity": "log₁₀ K of binding, with no outer waters", "methods_and_checks": ["Single points in def2-TZVPD and SMD water, with any CCSD(T) in a local approximation (DLPNO) and near its basis limit, on B3LYP-D4's structures and vibrations of the lowest forms that a learned potential proposed, at 25 °C. Each species' form was chosen by ωB97M-V, allowing for outer waters, and so needn't be its lowest without them, or in another method. Against 553 binding constants that were measured, or follow from measured constants, ωB97M-V's values with no outer waters were 9.3 powers of ten off on average (185% of their mean size), with a mean error of +9.3. The other methods' average misses were: PBE0-D3(BJ) 10.0, r²SCAN-D4 10.1, LC-ωPBE-D3(BJ) 10.4, CCSD(T) 9.1 (on 188). Between like-charged cases that differ only in the ion or the ligand, the 2741 changes were off by 121% of their measured mean size, and 93% of the 1754 of a power of ten or more had the right sign. Within one oxidation state, the 2708 changes were off by 120% of their measured mean size, and 93% of the 1736 of a power of ten or more had the right sign. The check of ωB97M-V, whose marks were 2 powers of ten, 50% and 85%, was missed."], "members": [{"member": "n = 1", "note": "[Ce(H₂O)₈]³⁺ + SO₄²⁻ ⇌ [Ce(SO₄)(H₂O)₇]⁺ + H₂O.", "ωB97M-V": 10.6, "PBE0-D3(BJ)": 11.7, "r²SCAN-D4": 12.1, "LC-ωPBE-D3(BJ)": 10.7}, {"member": "n = 2", "note": "[Ce(SO₄)(H₂O)₇]⁺ + SO₄²⁻ ⇌ [Ce(SO₄)₂(H₂O)₆]⁻ + H₂O.", "ωB97M-V": 9.0, "PBE0-D3(BJ)": 8.3, "r²SCAN-D4": 10.4, "LC-ωPBE-D3(BJ)": 8.1}], "agreement": {"margin": 0.5, "all methods": {"on_each_member's_sign": {"agree": 2, "disagree": 0}, "on_each_pair's_order": {"agree": 1, "disagree": 0}}, "PBE0-D3(BJ) against ωB97M-V": {"on_each_member's_sign": {"agree": 2, "disagree": 0}, "on_each_pair's_order": {"agree": 1, "disagree": 0}, "mean_difference": 0.2, "mean_absolute_difference_as_percent_of_the_mean_size": 9.2, "mean_absolute_difference_in_changes_between_members_as_percent_of_their_mean_size": 112.5}, "r²SCAN-D4 against ωB97M-V": {"on_each_member's_sign": {"agree": 2, "disagree": 0}, "on_each_pair's_order": {"agree": 1, "disagree": 0}, "mean_difference": 1.45, "mean_absolute_difference_as_percent_of_the_mean_size": 14.8, "mean_absolute_difference_in_changes_between_members_as_percent_of_their_mean_size": 6.2}, "LC-ωPBE-D3(BJ) against ωB97M-V": {"on_each_member's_sign": {"agree": 2, "disagree": 0}, "on_each_pair's_order": {"agree": 1, "disagree": 0}, "mean_difference": -0.4, "mean_absolute_difference_as_percent_of_the_mean_size": 5.1, "mean_absolute_difference_in_changes_between_members_as_percent_of_their_mean_size": 62.5}}}, {"quantity": "the product's shortest bond from the centre to that ligand, in Å", "methods_and_checks": ["B3LYP-D4 in C-PCM water, with no outer waters. Each species' form was chosen by ωB97M-V, allowing for outer waters, and so needn't be its lowest without them, or in another method."], "members": [{"member": "n = 1", "note": "In [Ce(SO₄)(H₂O)₇]⁺.", "B3LYP-D4": 2.397}, {"member": "n = 2", "note": "In [Ce(SO₄)₂(H₂O)₆]⁻.", "B3LYP-D4": 2.461}]}]}